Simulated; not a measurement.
{"formula": "Ba2AuInO4", "space_group": "P4/mmm", "property": "infrared spectrum", "method": {"name": "r²SCAN, from the harmonic vibrations at Γ and the Born charges", "program": "dft", "known_error": "In our tests of r²SCAN on 200 measured infrared and Raman lines of 41 crystals, half of the frequencies were within 1.6% and nine in ten within 7%, soft ones worst, but no intensity was compared with a measurement."}, "notes": ["By symmetry, the optical modes are 2A1g + 2Eg, seen in Raman spectra alone; 4A2u + 5Eu, seen in infrared spectra alone; and B2u, seen in neither.", "Only a few kinds of bond are examined in naming a mode's motion, so it may also stretch others.", "The lines are at their harmonic, transverse frequencies. Stability away from Γ wasn't calculated. Intensities are areas, averaged over directions and for a mole of the formula as it's written. A relative one has the largest as 100, and is null where symmetry forbids the line. Brackets give the direction of the field that is absorbed. Only the main shares of the kinetic energy are given.", "The values leave out spin–orbit coupling.", "The remaining notes are on the crystal's structure and ground state.", "The gap of an oxide of Zn, Cd, In or tetravalent Sn in r²SCAN is often half the real one."], "caution": "Some of these results are doubtful; see the notes after them.", "values": {"infrared_active_lines": 9, "strongest_line_cm-1": 289, "its_intensity_km_per_mol": 1289, "total_intensity_km_per_mol": 5106, "highest_polar_longitudinal_frequency_cm-1": 692, "lines": [{"frequency_cm-1": 61, "symmetry": "Eu (⊥ c)", "relative_intensity": 15, "raman_active": false, "kinetic_energy": "Au 61%, Ba 32%"}, {"frequency_cm-1": 71, "symmetry": "Eg", "relative_intensity": null, "raman_active": true, "kinetic_energy": "Ba 99%"}, {"frequency_cm-1": 99, "symmetry": "Eg", "relative_intensity": null, "raman_active": true, "kinetic_energy": "O 99%"}, {"frequency_cm-1": 109, "symmetry": "A2u (∥ c)", "relative_intensity": 7, "raman_active": false, "kinetic_energy": "Ba 55%, Au 35%"}, {"frequency_cm-1": 129, "symmetry": "Eu (⊥ c)", "relative_intensity": 26, "raman_active": false, "kinetic_energy": "In 50%, Ba 25%, O 21%"}, {"frequency_cm-1": 138, "symmetry": "A1g", "relative_intensity": null, "raman_active": true, "kinetic_energy": "Ba 100%"}, {"frequency_cm-1": 149, "symmetry": "A2u (∥ c)", "relative_intensity": 7, "raman_active": false, "kinetic_energy": "In 73%, Au 22%"}, {"frequency_cm-1": 177, "symmetry": "Eu (⊥ c)", "relative_intensity": 21, "raman_active": false, "kinetic_energy": "O 91%"}, {"frequency_cm-1": 195, "symmetry": "B2u", "relative_intensity": null, "raman_active": false, "kinetic_energy": "O 100%"}, {"frequency_cm-1": 227, "symmetry": "Eu (⊥ c)", "relative_intensity": 73, "raman_active": false, "kinetic_energy": "O 81%, In 18%"}, {"frequency_cm-1": 289, "symmetry": "A2u (∥ c)", "relative_intensity": 100, "raman_active": false, "kinetic_energy": "O 92%"}, {"frequency_cm-1": 582, "symmetry": "A2u (∥ c)", "relative_intensity": 80, "raman_active": false, "kinetic_energy": "O 91%", "motion": "stretches Au–O and In–O"}, {"frequency_cm-1": 653, "symmetry": "A1g", "relative_intensity": null, "raman_active": true, "kinetic_energy": "O 100%", "motion": "stretches Au–O and In–O"}, {"frequency_cm-1": 661, "symmetry": "Eu (⊥ c)", "relative_intensity": 68, "raman_active": false, "kinetic_energy": "O 93%", "motion": "stretches In–O"}]}, "structure": {"cell": {"a": 4.158, "c": 8.535}, "sites": [["Ba", "2g", 0, 0, 0.2753], ["Au", "1c", 0.5, 0.5, 0], ["In", "1d", 0.5, 0.5, 0.5], ["O", "2e", 0, 0.5, 0.5], ["O", "2h", 0.5, 0.5, 0.2343]], "relaxed_in": "r²SCAN", "starting_structure": "a calculated one, made by putting other elements into a structure from the Materials Project or the Crystallography Open Database and relaxing it with the learned potential PET-OMat"}, "ground_state": {"method": "r²SCAN", "program": "dft", "energy_above_hull_meV_per_atom": 0, "magnetic_order": "none"}, "notes_on_the_results": {"notes": ["The second strongest line, at 582 cm⁻¹, is 80% as strong as the strongest, so a small error could make them change places.", "The Born charges, as means over directions and each element's atoms, are 2.77 for Ba, 0.19 for Au, 3.58 for In and −2.33 for O. A line's dipole needn't follow from the mean Born charges, since their principal values run from −1.08 to 2.74 for Au and from −3.66 to −1.45 for O."]}, "run_times": {"this_property": ["r²SCAN DFPT Γ-point phonons, permittivity and Born charges with their ground state (8 atoms, 100 k-points, further k-points of its own for the field's response): 96 s on 4 vCPUs (Intel Xeon Platinum 8259CL)."]}}